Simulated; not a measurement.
{"formula": "PaPtBe", "space_group": "P6_3/mmc", "property": "plasma frequency and Fermi velocity", "method": {"name": "r²SCAN", "program": "The DFT code and BoltzTraP2 26.3.1", "known_error": "In our tests on 28 metals, its plasma frequencies missed the measured ones by 13% in the median and were mostly too high, most of all in the magnets Fe and FeSn, at 1.7 and 2.6 times the measured."}, "notes": ["BoltzTraP2 interpolated the bands from 416 irreducible k-points. The sums over the Fermi surface are at 300 K, without spin–orbit coupling. The plasma frequency is Drude's, unscreened. All electrons are taken to have one mean free path λ, which isn't calculated. Correlations that make electrons heavier are left out.", "In reality an actinide's 5f bands are much changed by spin–orbit coupling and by correlation, which are left out, so these figures are only a rough guide wherever those bands reach the Fermi level.", "These are the figures of the magnetic order that is given, and can change much with that order.", "The remaining notes are on the crystal's structure and ground state.", "Few compounds of Pa have been made, so a missing competing phase is likelier than usual.", "DFT can miss strong correlation in the 5f bands of protactinium, so the real states at the Fermi level may be quite different."], "caution": "The crystal's structure or ground state is in some doubt; see the notes after the results.", "structure": {"cell": {"a": 4.235, "c": 6.808}, "sites": [["Pa", "2a", 0, 0, 0], ["Pt", "2c", "1/3", "2/3", 0.25], ["Be", "2d", "1/3", "2/3", 0.75]], "relaxed_in": "r²SCAN", "starting_structure": "a calculated one from the Open Quantum Materials Database"}, "values": {"plasma_frequency_eV": 3.5, "rms_fermi_velocity_1e5_m_per_s": 3.34, "resistivity_times_mean_free_path_1e-16_ohm_m2": 14.2, "lowest_plasma_frequency_eV": 2.34, "highest_plasma_frequency_eV": 5.08, "resistivity_times_mean_free_path_along_best_axis_1e-16_ohm_m2": 7.01, "resistivity_times_mean_free_path_along_worst_axis_1e-16_ohm_m2": 29.4, "spin_polarisation_of_current_percent": 1}, "ground_state": {"method": "r²SCAN", "program": "dft", "energy_above_hull_meV_per_atom": 7, "magnetic_order": "ferromagnetic", "kind_of_order_is_decided_in_this_method": false}, "notes_on_the_results": {"notes": ["The plasma frequency is 2.34 eV in the ab plane and 5.08 along c, with a root mean square of 3.50.", "The resistivity times λ is 29.4 × 10⁻¹⁶ Ω m² in the ab plane and 7.01 along c, with a harmonic mean of 14.2.", "The mean plasma frequency is 2.48 eV for the majority spin and 2.47 eV for the minority spin, which add in squares. In these sums the two spins have 0.35 and 0.39 states per eV and atom, with root-mean-square velocities of 3.45 and 3.23 × 10⁵ m/s. With one relaxation time, the current's spin polarisation is 1%, in favour of the majority spin.", "The remaining notes are on the crystal's structure and ground state.", "The magnetic order is undecided, since a rougher run with opposed spins, which are slight within the atomic spheres, ended near or below parallel spins and wasn't followed up. DFT often gives a metal weak moments that the real one lacks, so this one's may not be real.", "The moments vanish in a run with spin–orbit coupling, so the magnetic order that is given may exist only without it."]}, "run_times": {"this_property": ["r²SCAN single point with band energies (6 atoms, 1,152 k-points, bands at 64 k-points, spin-polarised): 41 s on 4 vCPUs (Intel Xeon).", "r²SCAN single point with band energies, 4 runs (6 atoms, 1,152 k-points, spin-polarised): from 8 s (bands at 180 k-points) to 26 s (bands at 320 k-points) on 16 vCPUs, summing to 62 s.", "BoltzTraP2, band interpolation and Boltzmann transport, 3 runs (6 atoms): from 5 s (14 bands, 64 irreducible k-points) to 6 s (16 bands, 416 irreducible k-points) on 4 vCPUs (AMD EPYC), summing to 17 s.", "Together these used 20 vCPU-minutes."]}}